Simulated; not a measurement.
{"conductor": "CuAl2 (θ phase)", "boundary": "(211) twin boundary", "disorientation_deg": 68, "series": ["The resistance of grain boundaries in CuAl2 (θ phase): twins by 180° about the boundary's normal", "The resistance of the (211) twin boundary in θ phase conductors"], "method": "Landauer transmission at zero bias between two semi-infinite perfect crystals, from plane-wave PAW DFT in our DFT code, in r²SCAN, PBEsol and LAK (the meta-GGA of Lebeda, Aschebrock and Kümmel), all on one structure. The junction's potential comes from a slab of 120 atoms, with about 15 Å or more of each crystal, k-points that span 38 Å or more, a Gaussian smearing of 0.1 eV and no search for lower electronic states. The program then solved that slab again with Fermi–Dirac occupations at 300 K, on k-points that it chose for an error of 1% in the resistance (308 inequivalent ones in r²SCAN, where the table of runs counts the first run's). Each crystal's potential comes from a bulk run of its own. The plane waves fade out smoothly around 450 eV in r²SCAN, 360 eV in PBEsol and 570 eV in LAK. The conductance per area, G, is averaged over the electrons' energies at 300 K, with the atoms at rest, and is summed over 1,381 inequivalent k-points in r²SCAN, which the program refined. With G₁ and G₂ the perfect crystals' ballistic conductances, the specific resistance is 1/G − (1/G₁ + 1/G₂)/2, a formula that takes the arriving electrons' directions to be randomised. 1 fΩ m² is 10⁻¹⁵ Ω m².", "structure_found_by": "The clean boundary is flat, ordered and at 0 K. 873 trials on interatomic potentials, ranked by the learned potential PET-MAD, proposed its forms, at the crystal's own composition. r²SCAN relaxed the best in a periodic bicrystal, whose boundaries are about 14 Å apart, and this is the lowest that ended soundly, or the simplest that ties with it. It was then set between two perfect crystals at r²SCAN's lattice, which were held at the offset of that bicrystal's grains, and r²SCAN relaxed the 19 Å between them again, in a slab with about 7 Å or more of each.", "tests": "On 15 ordered grain boundaries in 11 conductors, 25 Å of each crystal in the slab changed the resistance by at most 0.5%. Relaxing a region about 10 Å thicker around each of those boundaries changed its resistance by at most 2%. As a second code, SIESTA with TBtrans repeated 200 of our smaller ordered boundaries in PBEsol, on the same structures and by the same formula. Of those, 95 had a guest, and 183 were drawn at random. It gave no result on 2 more. Our DFT code's whole resistance differed from SIESTA's by a median 1.3%, and by at most 20%.", "lab_check": "We found no usable measurement of the resistance of a boundary or fault in such a compound. On elemental metals' clean boundaries this method missed its lab check, as in earlier studies, since real polycrystals resisted up to several times as much.", "doubts": ["Some of these results are doubtful; see the notes after them."], "results": {"r²SCAN": {"specific_resistance_fOhm_m2": 0.915, "conductance_per_fOhm_m2": 0.5085, "perfect_crystal's_ballistic_conductance_per_fOhm_m2": 0.951, "percent_of_channels_reflected": 46.5, "program's_estimate_of_the_k_sum's_error_in_the_conductance_percent": 0.7}, "PBEsol": {"specific_resistance_fOhm_m2": 0.869, "conductance_per_fOhm_m2": 0.5316, "perfect_crystal's_ballistic_conductance_per_fOhm_m2": 0.988, "percent_of_channels_reflected": 46.2, "program's_estimate_of_the_k_sum's_error_in_the_conductance_percent": 0.7}, "LAK": {"specific_resistance_fOhm_m2": 0.949, "conductance_per_fOhm_m2": 0.4948, "perfect_crystal's_ballistic_conductance_per_fOhm_m2": 0.932, "percent_of_channels_reflected": 46.9, "program's_estimate_of_the_k_sum's_error_in_the_conductance_percent": 0.7}}, "range_across_methods_as_percent_of_their_mean": 8.8, "resistivity_that_one_such_boundary_across_a_line_every_10_nm_would_add_uOhm_cm": {"r²SCAN": 9.15, "PBEsol": 8.69, "LAK": 9.49}, "copper_calculated_likewise": {"boundary": "Σ5 (210)[001] symmetric tilt boundary", "specific_resistance_fOhm_m2": {"r²SCAN": 0.142, "PBEsol": 0.14, "LAK": 0.146}, "this_boundary's_over_that": {"r²SCAN": 6.4, "PBEsol": 6.2, "LAK": 6.5}}, "the_boundary": {"about": "In r²SCAN, for the clean boundary in the periodic bicrystal. A bond joins unlike atoms within 3.2 Å. An atom is disturbed if its neighbours lie, as a root mean square, over a tenth of the shortest bond from their places in either grain.", "lattice_constants_A": [6.001, 6.001, 4.8], "energy_J_m2": 0.283, "excess_volume_A3_per_A2": 0.0, "repeat's_area_A2": 36.9, "the_boundary's_plane_is": "no mirror or glide plane", "disturbed_atoms_per_nm2": 35.2, "net_bonds_missing_per_nm2": 2.7, "shortest_distances_A": {"bicrystal": {"Al–Al": 2.63, "Al–Cu": 2.45, "Cu–Cu": 2.38}, "bulk": {"Al–Al": 2.7, "Al–Cu": 2.56, "Cu–Cu": 2.4}}}, "its_electrons": {"method": "r²SCAN", "percent_reflected_at_0.15_eV_below_the_Fermi_level_at_it_and_0.15_eV_above": [45, 47, 48], "least_and_most_Bader_charge_e": {"between_the_crystals": {"Cu": [-2.36, -1.32], "Al": [0.51, 1.28]}, "in_the_lower_crystal": {"Al": 1.07, "Cu": -2.11}}}, "structure": {"repeat_in_the_plane_A": [[7.6847, 0.0, 0.0], [0.8445, 4.8015, 0.0]], "lower_crystal": {"fills_the_heights_below_A": 4.816, "vectors_A": [[0.8445, 4.8015, 0.0], [-7.6847, 0.0, 0.0], [-3.8423, -1.8753, 2.3425]], "atoms_A": [["Cu", 8.475, 4.684, 6.573], ["Cu", 6.976, 6.147, 7.744], ["Al", 12.314, 5.285, 8.278], ["Al", 6.979, 3.672, 8.382], ["Al", 9.971, 3.141, 7.957], ["Al", 9.323, 5.816, 8.703]]}, "atoms_between_A": [["Cu", 2.293, 3.223, 5.398], ["Al", 5.291, 0.223, 5.61], ["Al", 7.636, 2.352, 5.927], ["Al", 2.295, 0.747, 6.04], ["Al", 4.641, 2.896, 6.358], ["Cu", 8.482, 4.68, 6.577], ["Cu", 6.135, 1.352, 7.737], ["Al", 2.288, 3.13, 7.961], ["Al", 3.786, 0.488, 8.284], ["Al", 6.965, 3.676, 8.354], ["Al", 0.801, 0.998, 8.699], ["Cu", 4.624, 2.821, 8.905], ["Cu", 3.14, 4.258, 10.116], ["Al", 6.124, 1.298, 10.27], ["Al", 0.799, 3.375, 10.552], ["Al", 3.171, 1.784, 10.763], ["Al", 5.468, 3.983, 11.038], ["Cu", 0.787, 0.896, 11.254], ["Cu", 6.951, 2.447, 12.317], ["Al", 3.104, 4.109, 12.698], ["Al", 7.829, 4.703, 12.981], ["Al", 4.717, 1.704, 13.042], ["Al", 1.51, 1.957, 13.339], ["Cu", 5.45, 4.076, 13.605], ["Cu", 7.07, 2.703, 14.767], ["Al", 3.235, 0.735, 15.073], ["Al", 1.715, 3.618, 15.361], ["Al", 6.161, 0.352, 15.552], ["Al", 4.735, 2.907, 15.761], ["Cu", 0.91, 1.248, 15.881], ["Cu", 3.214, 4.505, 17.117], ["Al", 7.082, 2.745, 17.319], ["Al", 4.697, 0.576, 17.733], ["Al", 2.384, 2.187, 17.762], ["Al", 0.059, 0.094, 18.067], ["Cu", 4.734, 3.049, 18.294], ["Cu", 6.245, 1.596, 19.463], ["Al", 3.245, 4.591, 19.674], ["Al", 0.897, 2.449, 19.993], ["Al", 6.234, 4.061, 20.119], ["Al", 3.895, 1.915, 20.417], ["Cu", 0.058, 0.122, 20.621], ["Cu", 2.398, 3.454, 21.792], ["Al", 6.249, 1.664, 22.012], ["Al", 4.741, 4.321, 22.343], ["Al", 1.558, 1.126, 22.439], ["Al", 7.741, 3.796, 22.759], ["Cu", 3.899, 1.996, 22.974]], "upper_crystal": {"fills_the_heights_above_A": 23.555, "vectors_A": [[-0.8445, -4.8015, 0.0], [7.6847, 0.0, 0.0], [3.8423, 1.8753, 2.3425]], "atoms_A": [["Cu", 0.054, 0.117, 20.626], ["Cu", 1.553, -1.346, 21.798], ["Al", -3.785, -0.483, 22.331], ["Al", 1.55, 1.13, 22.436], ["Al", -1.441, 1.661, 22.01], ["Al", -0.793, -1.014, 22.756]]}}, "notes_on_the_results": {"doubts": ["Its disturbed atoms lie in separate layers, or spread over more than 9 Å, so it may include a fault beside the named boundary, and its values are those of the whole."]}, "run_times": ["r²SCAN relaxation between two leads, in our DFT code (84 atoms): 11 s on one H200.", "r²SCAN transmission in our DFT code (120 atoms): 216 s on one H200.", "PBEsol transmission in our DFT code (120 atoms): 141 s on one H200.", "LAK transmission in our DFT code (120 atoms): 300 s on one H200."]}